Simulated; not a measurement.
{"property": "migration barrier of a dopant or an impurity", "host": "HfO2", "host_structure": "polar orthorhombic", "guest": "Cr", "defect": "interstitial Cr", "charge": 0, "unpaired_electrons": 2, "choice_of_charge": "A rough first look in r²SCAN tried the charges +3, +2, +1 and 0. This one was taken as the lowest of those over part of the gap. It needn't be the stable one at a given Fermi level.", "definition": "The highest point of the lowest path that was found on which the guest can travel without end in at least one direction, counted from the defect's lowest form (a form is a relaxed local minimum), at a fixed charge and spin. As for diffusion in equilibrium, the path needn't pass through that form, though a guest that starts there has to get out of it first. The guest may take a host atom's site while that atom stays beside it (within 3.3 Å for the lowest form, unless the path has a lower one, and about 4.7 Å on the way, or 0.3 Å more in the larger cell). It leaves out the energy to form the defect, and any trapping at others.", "method": "Plane-wave PAW DFT in our DFT code, on the host's r²SCAN lattice, with the supercell fixed and all atoms free. Forms were relaxed from many starts and joined by climbing-image elastic bands, in r²SCAN at 420 eV, in 96 sites with one mean-value k-point. The search then went on from its low forms and hops in 288 sites with the Γ point. In all it took 332 relaxations and 224 bands in r²SCAN. r²SCAN's barrier is from single points on the deciding structures, at 520 eV with one mean-value k-point. HSE06's adds to each of those the change from r²SCAN to HSE06 in the 96-site cell, where both relaxed the forms and the bands. HSE06 had no search of its own. The number of unpaired electrons was held, and a path on which it changes could be lower. There is no zero-point, thermal, spin–orbit or added dispersion term.", "known_errors": "Against measured barriers of interstitials, r²SCAN missed 13 in covalent semiconductors, mostly silicon, by 0.11 eV on average (at worst 0.75 too low); 5 of H, Li and He in TiO₂, SnO₂ and In₂O₃ by 0.42 eV on average (at worst 1.15 too low); and 10 loosely measured ones, most in nitrides, by 0.43 eV on average (at worst 1.15 too low). HSE06 did about as well. None was of a halogen or in HfO₂, ZrO₂ or Al₂O₃, and a measured barrier can include trapping or be along a harder direction. The search can miss a lower form or path. A second one, with other random starts and twice the effort, moved 3 of 97 barriers by over 0.1 eV. VASP, on the same structures, came within 0.02 eV of 18 r²SCAN barriers of closed-shell defects in hosts with a gap, on average, and 0.11 at worst.", "doubts": ["Some of these results are doubtful; see the notes after them."], "migration_barrier_eV": {"r2SCAN": 2.3, "HSE06": 2.27}, "r2SCAN_barrier_is_for_travel": "along [0 0 1]", "directions": {"about": "These are r²SCAN's as relaxed, and those by extent count from form A. Directions and planes are in the conventional cell, and stand for their equivalents, which together may span more dimensions than one path does. All but the lowest had a lighter search, and so are upper bounds.", "r2SCAN_barriers_by_extent_of_travel_eV": {"along [0 0 1]": 2.3, "within the (0 1 0) plane": 2.51, "in all three dimensions": 3.48}}, "path": {"about": "Structures and energies here are r²SCAN's as relaxed, before the final single points, and energies count from form A. A letter stands for all of a form's copies by symmetry, and a hop may be taken either way. Up to five of the lowest forms are listed, with those on the path. Other atoms than those named may lie well off their sites.", "forms": {"A": {"r2SCAN_energy_eV": 0.0, "is": "Cr between the sites. Nearest to the guest are 5 O at 1.95 to 2.11 Å."}, "B": {"r2SCAN_energy_eV": 0.67, "is": "Cr between the sites. Nearest to the guest are 5 O at 1.95 to 2.18 Å."}, "C": {"r2SCAN_energy_eV": 0.82, "is": "Cr between the sites. Nearest to the guest are 5 O at 1.96 to 2.10 Å."}, "D": {"r2SCAN_energy_eV": 1.36, "is": "Cr between the sites. Nearest to the guest are 4 O at 1.88 to 2.07 Å and 1 Hf at 2.35 Å."}, "E": {"r2SCAN_energy_eV": 1.52, "is": "Cr between the sites. Nearest to the guest are 5 O at 1.95 to 2.17 Å and 1 Hf at 2.33 Å."}}, "hops": [{"hop": 1, "between": ["A", "A"], "largest_moves": "Cr by 3.0 Å", "r2SCAN_energies_along_it_eV": [0.0, 0.35, 1.45, 1.99, 2.3, 1.8, 0.99, 0.33, 0.0], "is_the_highest": true, "its_moments_or_occupations_change_on_the_way": true}], "a_sequence_of_hops_that_repeats": [1], "at_the_highest_saddle": "Nearest to the guest are 3 O at 1.89 to 2.07 Å and 1 Hf at 2.33 Å."}, "other_spins_with_energies_over_this_lowest_form": [{"unpaired_electrons": 4, "lowest_form_eV": {"r2SCAN": 0.65, "HSE06": 0.49}, "top_of_its_path_eV": {"r2SCAN": 1.75, "HSE06": 1.6}}, {"unpaired_electrons": 0, "is_a_closed_shell": true, "lowest_form_eV": {"r2SCAN_in_the_smaller_cell": 0.25}, "top_of_its_path_eV": {"r2SCAN_in_the_smaller_cell": 2.92}}], "r2SCAN_as_relaxed_by_sites_in_the_supercell_eV": {"96": 2.29, "288": 2.3, "96, for the larger cell's form and saddle": 2.29}, "structures": {"about": "The cells are the host's r²SCAN ones. The atoms are those within 4.5 Å of the guest, in Å from it, as r²SCAN relaxed them. The saddle needn't lie beside the lowest form.", "space_group": "Pca2_1 (29)", "conventional_cell_ang": [[5.246, 0.0, 0.0], [0.0, 5.03, 0.0], [0.0, 0.0, 5.059]], "supercell_ang": [[10.493, 0.0, 10.118], [10.493, 0.0, -10.118], [0.0, 15.091, -10.118]], "lowest_form": ["Cr 0.00 0.00 0.00", "O 1.37 0.85 -1.10", "O -0.90 -1.38 1.11", "O -0.62 -1.30 -1.42", "O -0.12 1.30 1.57", "O -1.36 1.35 -0.88", "Hf -2.43 -0.36 -0.12", "Hf 0.40 2.51 -0.20", "Hf 0.78 -0.42 2.43", "Hf 0.40 -2.74 -0.13", "O 1.85 -1.86 1.16", "Hf 0.76 -0.35 -2.79", "O 1.96 -1.68 -1.44", "Hf 2.97 -0.36 -0.13", "O 2.52 0.61 1.69", "O -2.81 0.64 1.67", "O -0.17 1.33 -3.46", "Hf -1.89 2.33 2.34", "O 1.79 3.32 1.11", "O -0.67 -1.36 3.65", "O -0.84 3.73 1.09", "O -1.36 -3.69 -0.89", "O -3.33 -1.76 -1.44", "Hf -1.90 2.32 -2.71", "O -0.15 -3.73 1.66", "Hf -1.91 -2.72 2.39", "O -0.70 3.76 -1.47", "O -3.55 -1.74 1.14", "O 1.99 3.40 -1.45", "O 3.89 1.33 -0.87", "O -4.05 0.68 -0.94", "Hf -1.89 -2.70 -2.69", "O -0.85 -1.34 -3.97", "O 2.49 0.64 -3.49", "O 1.28 0.65 4.21", "O -2.78 0.64 -3.42"], "highest_saddle": ["Cr 0.00 0.00 0.00", "O -0.53 1.79 -0.23", "O 0.76 -1.58 0.76", "O -1.91 -0.54 0.60", "Hf 1.74 0.35 1.51", "Hf -1.79 0.50 -1.47", "O -0.71 -1.31 -1.90", "O 1.89 -0.58 -1.90", "O 0.09 1.45 2.50", "Hf 1.11 -2.36 -1.25", "O -0.01 1.41 -2.58", "Hf -1.19 -2.35 1.31", "O 2.53 1.86 0.08", "Hf 1.06 2.77 -1.21", "Hf -1.23 2.86 1.34", "O 3.30 -0.61 0.57", "O -2.97 1.67 -0.07", "O -0.65 -1.30 3.12", "O -0.15 -3.71 0.00", "O 0.57 3.80 0.60", "Hf 3.69 0.43 -1.24", "O 2.01 -0.60 3.33", "O -3.40 -0.59 -2.05", "O -2.58 1.78 2.51", "O 2.63 1.78 -2.50", "Hf 1.40 0.43 -3.78", "Hf -1.51 0.42 3.77", "Hf -3.86 0.42 1.29", "O 2.53 -3.30 -0.01", "O -2.70 1.93 -2.63", "O 2.76 1.82 2.66", "O -2.77 -3.24 0.02", "O -0.64 3.84 -2.07", "O 0.02 -3.66 -2.53", "O 0.01 -3.70 2.55"]}, "notes_on_the_results": {"doubts": ["If the spin changes on the way, to 4 unpaired electrons, the barrier in r²SCAN could be as low as 1.75 eV. The crossing between the spins wasn't calculated.", "If the spin changes on the way, to 4 unpaired electrons, the barrier in HSE06 could be as low as 1.60 eV. The crossing between the spins wasn't calculated."]}, "warnings_in_any_run_including_those_set_aside": {"cutoff_below_recommended": "The cutoff of 420 eV is below the recommended 500 eV.", "changed_orbitals": "An atom's p, d or f electrons moved to other orbitals or atoms between two SCF runs.", "changed_spin": "The magnetic moment of an atom or the cell changed by 0.2 Bohr magnetons between two SCF runs.", "neb_electronic_states": "The barrier may be based on energies from two different electronic states.", "neb_end_point": "The last end point is at least 0.297 eV higher than another geometry on the same side of the energy maximum, so the barrier from this end point is underestimated.", "band_order_not_read": "Two electronic states cross at the path's highest point.", "barrier_in_doubt": "The path is highest at an end point, so it has no barrier, to the accuracy of force_tolerance."}, "run_times": ["a first look at one charge, with several r²SCAN relaxations side by side, in our DFT code (97 atoms): 1,426 s on 16 vCPUs (AMD EPYC).", "a stretch of the search, which is many r²SCAN relaxations and elastic bands, in our DFT code, 18 runs (97 atoms): 717 to 8,059 s each on 16 vCPUs (AMD EPYC).", "r²SCAN single point, in our DFT code, 12 runs (97 atoms): 18 to 41 s each on 16 vCPUs (AMD EPYC).", "a stretch of the search, which is many r²SCAN relaxations and elastic bands, in our DFT code, 5 runs (289 atoms): 2,301 to 7,205 s each on 32 vCPUs (AMD EPYC).", "r²SCAN single point, at the higher cutoff and on the finer mesh, in our DFT code, 4 runs (289 atoms): 408 to 522 s each on 16 vCPUs (AMD EPYC, Intel Xeon).", "relaxations in r²SCAN and then in HSE06, in our DFT code, 2 runs (97 atoms): 422 to 446 s each on 16 vCPUs (AMD EPYC).", "elastic bands in r²SCAN and then in HSE06, with their ends' relaxations, in our DFT code, 2 runs (97 atoms): 2,409 to 2,427 s each on 16 vCPUs (AMD EPYC).", "elastic bands in r²SCAN and then in HSE06, with their ends' relaxations, in our DFT code, 2 runs (97 atoms): 2,969 to 3,633 s each on 32 vCPUs (AMD EPYC).", "HSE06 single point, in our DFT code, 2 runs (97 atoms): 288 to 368 s each on 16 vCPUs (AMD EPYC)."]}